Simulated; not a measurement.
{"formula": "Dy4B6O15", "space_group": "C2/c", "property": "band gap under pressure", "method": {"name": "r²SCAN, from cells of slightly less and more volume with the shape and atoms relaxed, at 0 K", "program": "our DFT code", "known_error": "In our tests of r²SCAN on nine mostly stiff crystals without moments, the gap's dE/d ln V was on average 1.0 eV from the measured one and its dE/dP 7 meV per GPa, though a soft crystal's error per GPa can be many times that; none of those tests used our PAW files with 4f in the core."}, "notes": ["With 4f held in the core, the band edges are those of the other electrons, and the real crystal may have a 4f level between them.", "The remaining notes are on the crystal's structure and ground state.", "The measured crystal that matches it was made under high pressure, and may be only metastable at normal pressure.", "Dy is calculated as trivalent, with its 4f electrons held in the core, so their moment and levels are left out. Its PAW file is pslibrary's, regenerated with an added f projector that was set by agreement with VASP.", "The gap in r²SCAN is usually too narrow, but the 4f levels that are left out, above all Pr's and Tb's, can really lie inside a wide gap, and make the real one narrower still."], "caution": "Some of these results are doubtful; see the notes after them.", "values": {"gap_slope_with_pressure_meV_per_GPa": 1.8, "gap_slope_with_log_volume_eV": -0.31, "least_direct_gap_slope_with_log_volume_eV": -0.16, "hydrostatic_bulk_modulus_GPa": 171}, "structure": {"cell": {"a": 11.663, "b": 4.363, "c": 18.766, "beta": 96.63}, "sites": [["Dy", "8f", 0.1335, 0.203, 0.0991], ["Dy", "8f", 0.137, 0.2127, 0.3039], ["B", "8f", 0.0676, 0.2712, 0.6945], ["B", "8f", 0.0968, 0.2948, 0.9126], ["B", "8f", 0.1693, 0.1906, 0.4745], ["O", "4e", 0, 0.8678, 0.25], ["O", "8f", 0.0139, 0.1757, 0.6213], ["O", "8f", 0.0647, 0.4025, 0.197], ["O", "8f", 0.0846, 0.3729, 0.4302], ["O", "8f", 0.1282, 0.121, 0.9788], ["O", "8f", 0.1809, 0.1319, 0.7037], ["O", "8f", 0.1797, 0.2623, 0.8611], ["O", "8f", 0.2095, 0.2957, 0.5496]], "relaxed_in": "r²SCAN", "starting_structure": "a measured one from the Crystallography Open Database"}, "ground_state": {"method": "r²SCAN", "program": "our DFT code", "energy_above_hull_meV_per_atom": 30, "band_gap_eV": 6.05, "magnetic_order_without_4f_moments": "none"}, "notes_on_the_results": {"notes": ["With 2% less and more volume (steps of 0.02 in ln V), and the shape and atoms relaxed, the pressure changes by +3.57 and −3.28 GPa, which is a bulk modulus of 171 GPa. Each 1% of volume changes a by 0.28%, b by 0.30% and c by 0.42%, and the angles too.", "The r²SCAN gap changes by +4 meV when squeezed and by −9 meV when stretched, so dE/d ln V is −0.31 eV and dE/dP is 1.8 meV per GPa. The two sides differ, so that slope is rough.", "The least direct gap changes by 0 meV when squeezed and by −6 meV when stretched, so its dE/d ln V is −0.16 eV and its dE/dP is 0.9 meV per GPa. The two sides differ, so that slope is rough.", "A slope of under 1 eV in the volume is within the method's error, so even its sign is unsure."]}, "run_times": {"this_property": ["Our DFT code, r²SCAN relaxation in a fixed cell, 7 runs (50 atoms, 96 k-points): from 29 s (3 steps) to 2.3 min (4 steps) on 16 vCPUs, summing to 11 min.", "Our DFT code, r²SCAN single point with band energies, 3 runs (50 atoms, 24 k-points): from 28 s to 36 s (both of those: bands at 31 k-points) on 16 vCPUs (Intel Xeon), summing to 99 s.", "Together these used 3.3 vCPU-hours."]}}